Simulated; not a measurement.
{"material": "amorphous Al₂Hf₂O₇ on monolayer WSe₂", "family": "amorphous insulators on monolayer channels", "design": {"channel": "WSe2", "host": "Hf", "guest": "Al", "share": 0.5, "nitrogen": 0}, "what": "one cell of amorphous Al₂Hf₂O₇", "formula": "Al20Hf20O70", "method": "Quenched from the melt with the learned potential PET-MAD, which also gave the vibrations, and relaxed with its cell in r²SCAN (our DFT code). The gap with vibrations is from one snapshot, so its difference from the gap at rest is noisy. A gap is at Γ. It passes over one filled level for every 20 anions, and up to as many empty ones that are spread over fewer than ten atoms. The optical permittivity is from r²SCAN in VASP.", "check_against_measurements": {"summary": "This method failed its check, against 20 barriers for holes by photoemission on MoS₂ and WS₂ of one or more layers. A change of insulator was 1.31 eV off (root mean square), where 0.5 was allowed and predicting no change gives 1.28. The values were 1.0 eV off, and the worst, one each of TiO₂ and ZnO, 2.5 eV. Three changes of channel on silica were 0.95 eV off, against 0.57. Six conduction edges by internal photoemission were from 0.4 eV too low to 1.4 eV too high. These figures are from before hydrogen was tethered to the anions in the melt. The channel's gap, which the barrier for electrons subtracts, is unchecked, as are the density, the permittivity and the bonds.", "properties": {}}, "caveats": ["By our own rule, a cell is partly crystallised if its cations' strongest Bragg peak is over half a perfect crystal's. Glassy ones have 0.15 to 0.4 of it, and some lie between.", "The hybrid's gaps of these glasses can miss those of real films by about 2 eV either way. Silica's is 9.9 eV against a measured 8.9 (Afanas'ev and Stesmans, 2000)."], "quench_ps": 13.8, "partly_crystallised": false, "density_g_cm3": 6.565, "optical_permittivity_zz": 3.478, "gap_ev": {"r2scan": 4.592, "hse06": 5.704, "dielectric_dependent_pbe0": 6.827, "dielectric_dependent_pbe0_with_vibrations": 6.602}, "cations": {"Al": {"anions_around": 4.9, "median_bond_angstrom": 1.833}, "Hf": {"anions_around": 6.4, "median_bond_angstrom": 2.109}}, "largest_force_left_ev_angstrom": 0.024, "structure_from_learned_potential": {"lattice_angstrom": [[11.041, 0.0, 0.0], [0.0, 11.041, 0.0], [0.0, 0.0, 11.041]], "sites_fractional": [["O", 0.2379, 0.8819, 0.723], ["Hf", 0.2799, 0.9246, 0.1065], ["O", 0.1365, 0.5898, 0.8914], ["O", 0.4862, 0.7944, 0.6649], ["O", 0.4114, 0.504, 0.4204], ["Hf", 0.0182, 0.2135, 0.6881], ["Hf", 0.538, 0.6345, 0.7341], ["Hf", 0.6999, 0.3283, 0.6494], ["Hf", 0.4416, 0.1491, 0.5379], ["O", 0.9648, 0.5021, 0.1998], ["Al", 0.0065, 0.9128, 0.4505], ["O", 0.571, 0.4643, 0.6746], ["O", 0.5481, 0.6755, 0.3447], ["O", 0.6994, 0.888, 0.5392], ["O", 0.6854, 0.7415, 0.8015], ["O", 0.3615, 0.5537, 0.6327], ["Al", 0.3922, 0.2608, 0.2716], ["O", 0.8635, 0.6223, 0.9374], ["O", 0.5038, 0.3688, 0.2504], ["O", 0.3902, 0.8007, 0.0142], ["Al", 0.5401, 0.5177, 0.3008], ["Al", 0.0993, 0.8129, 0.6494], ["Al", 0.4836, 0.9998, 0.2881], ["O", 0.3625, 0.6822, 0.8259], ["O", 0.1376, 0.8328, 0.0437], ["O", 0.1856, 0.1714, 0.7666], ["O", 0.274, 0.0621, 0.5322], ["Al", 0.862, 0.3696, 0.1798], ["O", 0.6904, 0.7786, 0.0464], ["O", 0.7797, 0.4047, 0.0428], ["Hf", 0.7985, 0.767, 0.6534], ["Al", 0.7704, 0.5544, 0.4522], ["O", 0.8971, 0.6258, 0.6965], ["O", 0.9434, 0.1393, 0.8571], ["O", 0.7153, 0.1642, 0.4303], ["Hf", 0.7091, 0.5656, 0.9985], ["O", 0.2949, 0.443, 0.8323], ["Al", 0.5567, 0.1008, 0.8137], ["O", 0.8428, 0.2023, 0.6399], ["O", 0.1417, 0.3117, 0.2722], ["Al", 0.2983, 0.9196, 0.4494], ["O", 0.5445, 0.5828, 0.9161], ["O", 0.7321, 0.2617, 0.2225], ["O", 0.4727, 0.0109, 0.1277], ["Hf", 0.3842, 0.8773, 0.829], ["Al", 0.1772, 0.2857, 0.432], ["Al", 0.0371, 0.4356, 0.3329], ["Al", 0.4149, 0.1246, 0.038], ["O", 0.3547, 0.7646, 0.4608], ["O", 0.8101, 0.9448, 0.7398], ["O", 0.95, 0.2467, 0.1072], ["Hf", 0.9912, 0.5116, 0.6076], ["O", 0.9026, 0.919, 0.9581], ["Al", 0.6237, 0.2897, 0.3457], ["Hf", 0.7175, 0.8954, 0.9126], ["O", 0.6747, 0.6577, 0.5599], ["O", 0.3297, 0.2591, 0.4191], ["O", 0.0139, 0.8615, 0.3012], ["O", 0.6118, 0.1401, 0.6635], ["O", 0.148, 0.6452, 0.6346], ["O", 0.7392, 0.3263, 0.8231], ["O", 0.3798, 0.2987, 0.6485], ["O", 0.1401, 0.4412, 0.47], ["Hf", 0.9864, 0.9333, 0.1297], ["Al", 0.9576, 0.976, 0.8105], ["O", 0.3212, 0.9432, 0.2886], ["O", 0.3177, 0.019, 0.953], ["O", 0.9515, 0.8107, 0.5594], ["O", 0.152, 0.8728, 0.5001], ["O", 0.4726, 0.2064, 0.9122], ["Hf", 0.9788, 0.6762, 0.2806], ["O", 0.0782, 0.2105, 0.5226], ["Al", 0.4055, 0.6437, 0.9834], ["Hf", 0.7644, 0.0543, 0.5688], ["O", 0.5041, 0.154, 0.3308], ["O", 0.0186, 0.817, 0.7939], ["Hf", 0.8163, 0.2284, 0.9517], ["O", 0.3238, 0.2054, 0.1407], ["O", 0.6766, 0.4575, 0.3688], ["O", 0.5507, 0.9446, 0.8544], ["O", 0.6007, 0.8932, 0.3077], ["Hf", 0.3231, 0.2671, 0.8146], ["O", 0.4652, 0.9717, 0.4696], ["O", 0.1239, 0.06, 0.1317], ["Al", 0.1271, 0.2301, 0.1242], ["O", 0.1749, 0.3187, 0.9964], ["Hf", 0.2664, 0.6072, 0.4642], ["O", 0.6969, 0.0933, 0.9229], ["O", 0.7971, 0.6905, 0.3367], ["O", 0.62, 0.5813, 0.1583], ["O", 0.5547, 0.3095, 0.5049], ["O", 0.0411, 0.3871, 0.7211], ["Hf", 0.0136, 0.7142, 0.944], ["Al", 0.2153, 0.469, 0.9744], ["Hf", 0.8544, 0.155, 0.3092], ["Al", 0.2212, 0.0383, 0.6807], ["O", 0.8135, 0.4421, 0.5721], ["Al", 0.2514, 0.5816, 0.7549], ["O", 0.3181, 0.5455, 0.0639], ["O", 0.0522, 0.0142, 0.6819], ["O", 0.9194, 0.3237, 0.3363], ["O", 0.9411, 0.7458, 0.1188], ["O", 0.1488, 0.6293, 0.3268], ["Hf", 0.5442, 0.8003, 0.4838], ["Al", 0.4497, 0.4262, 0.5656], ["O", 0.9073, 0.0356, 0.4493], ["O", 0.8461, 0.0213, 0.1899], ["Hf", 0.6692, 0.7505, 0.2265], ["O", 0.3982, 0.0703, 0.7283], ["O", 0.9407, 0.5528, 0.4284]]}, "structure_after_r2scan": {"lattice_angstrom": [[11.055, -0.113, 0.084], [-0.113, 11.076, -0.324], [0.084, -0.324, 10.814]], "sites_fractional": [["O", 0.2418, 0.8788, 0.7239], ["Hf", 0.2642, 0.9226, 0.1067], ["O", 0.1201, 0.5875, 0.9043], ["O", 0.4844, 0.7924, 0.6632], ["O", 0.4111, 0.4978, 0.4064], ["Hf", 0.0153, 0.1938, 0.668], ["Hf", 0.5438, 0.6399, 0.7301], ["Hf", 0.6919, 0.3317, 0.6384], ["Hf", 0.435, 0.1493, 0.534], ["O", 0.9654, 0.511, 0.1898], ["Al", 0.0144, 0.9184, 0.4745], ["O", 0.5686, 0.47, 0.6635], ["O", 0.5545, 0.6689, 0.3315], ["O", 0.6987, 0.8873, 0.5479], ["O", 0.6842, 0.7565, 0.8028], ["O", 0.3556, 0.5506, 0.6218], ["Al", 0.3979, 0.2499, 0.2722], ["O", 0.8404, 0.6086, 0.9501], ["O", 0.513, 0.3531, 0.2393], ["O", 0.3801, 0.8034, 0.0135], ["Al", 0.5444, 0.5109, 0.2864], ["Al", 0.1036, 0.8064, 0.654], ["Al", 0.494, 0.9905, 0.2775], ["O", 0.3613, 0.6804, 0.8232], ["O", 0.1176, 0.818, 0.0665], ["O", 0.182, 0.1786, 0.7427], ["O", 0.2687, 0.0561, 0.5249], ["Al", 0.8768, 0.3551, 0.1777], ["O", 0.6658, 0.8241, 0.0556], ["O", 0.7801, 0.3715, 0.0488], ["Hf", 0.8026, 0.7651, 0.6556], ["Al", 0.7727, 0.5554, 0.4485], ["O", 0.8972, 0.6256, 0.7089], ["O", 0.97, 0.1308, 0.852], ["O", 0.7361, 0.1927, 0.48], ["Hf", 0.7017, 0.5074, 0.9709], ["O", 0.2831, 0.4483, 0.8238], ["Al", 0.5458, 0.1115, 0.8145], ["O", 0.8307, 0.2079, 0.7002], ["O", 0.1549, 0.3286, 0.2549], ["Al", 0.3026, 0.9097, 0.4446], ["O", 0.5427, 0.5875, 0.9097], ["O", 0.7577, 0.2539, 0.2509], ["O", 0.4831, 0.0181, 0.1199], ["Hf", 0.3858, 0.872, 0.8276], ["Al", 0.1701, 0.2912, 0.414], ["Al", 0.0594, 0.46, 0.3168], ["Al", 0.4105, 0.1189, 0.0356], ["O", 0.3615, 0.7575, 0.4499], ["O", 0.8205, 0.9468, 0.7429], ["O", 0.9703, 0.2556, 0.079], ["Hf", 0.9877, 0.5076, 0.6075], ["O", 0.8952, 0.9291, 0.9693], ["Al", 0.63, 0.2932, 0.3419], ["Hf", 0.7093, 0.9135, 0.9174], ["O", 0.6774, 0.6559, 0.5614], ["O", 0.3217, 0.2547, 0.4167], ["O", 0.014, 0.8682, 0.3153], ["O", 0.5992, 0.149, 0.6656], ["O", 0.1467, 0.6421, 0.6393], ["O", 0.7193, 0.3699, 0.827], ["O", 0.383, 0.3015, 0.6503], ["O", 0.141, 0.4422, 0.473], ["Hf", 0.9743, 0.9418, 0.1457], ["Al", 0.9669, 0.9715, 0.8186], ["O", 0.3285, 0.9351, 0.2823], ["O", 0.3089, 0.0132, 0.952], ["O", 0.9572, 0.8021, 0.5641], ["O", 0.1595, 0.854, 0.4986], ["O", 0.4629, 0.2126, 0.9181], ["Hf", 0.9717, 0.6836, 0.2862], ["O", 0.0552, 0.2044, 0.4805], ["Al", 0.4059, 0.6467, 0.9816], ["Hf", 0.7533, 0.0513, 0.5991], ["O", 0.5087, 0.1462, 0.3363], ["O", 0.0233, 0.8161, 0.8074], ["Hf", 0.8308, 0.2392, 0.913], ["O", 0.3164, 0.1928, 0.1448], ["O", 0.6749, 0.4588, 0.364], ["O", 0.5455, 0.9594, 0.8519], ["O", 0.6054, 0.882, 0.3028], ["Hf", 0.3142, 0.2713, 0.8193], ["O", 0.467, 0.9668, 0.4718], ["O", 0.1205, 0.058, 0.1288], ["Al", 0.1345, 0.2293, 0.1119], ["O", 0.1975, 0.3142, 0.9838], ["Hf", 0.2699, 0.6029, 0.4579], ["O", 0.6999, 0.1151, 0.9083], ["O", 0.7956, 0.6876, 0.3439], ["O", 0.6268, 0.5668, 0.1397], ["O", 0.5503, 0.3106, 0.4963], ["O", 0.0262, 0.3694, 0.706], ["Hf", 0.9925, 0.7084, 0.952], ["Al", 0.2101, 0.4739, 0.9738], ["Hf", 0.8816, 0.1791, 0.3669], ["Al", 0.2297, 0.0328, 0.6811], ["O", 0.813, 0.438, 0.5644], ["Al", 0.2505, 0.5813, 0.7493], ["O", 0.3187, 0.5499, 0.0627], ["O", 0.062, 0.9967, 0.6728], ["O", 0.9437, 0.3443, 0.3318], ["O", 0.8994, 0.757, 0.1339], ["O", 0.1438, 0.6106, 0.3209], ["Hf", 0.5487, 0.7982, 0.4735], ["Al", 0.4441, 0.4244, 0.5578], ["O", 0.9066, 0.0369, 0.4979], ["O", 0.8707, 0.0467, 0.241], ["Hf", 0.6833, 0.7376, 0.2087], ["O", 0.3899, 0.0764, 0.7274], ["O", 0.9423, 0.5656, 0.4353]]}, "run_times": ["r²SCAN and HSE06 on the channel in our DFT code, 2 runs (3 to 12 atoms): 24 to 45 s each on 16 vCPUs (AMD EPYC, Intel Xeon).", "melt, quench and vibrations of the glass with PET-MAD, 6 runs (110 atoms): 1,183 to 3,055 s each on 4 vCPUs (AMD EPYC, Intel Xeon).", "r²SCAN relaxation of the glass in our DFT code, 6 runs (110 atoms): 103 to 421 s each on 16 vCPUs (AMD EPYC, Intel Xeon).", "levels of the glass in our DFT code, once with HSE06 and twice with dielectric-dependent PBE0, 6 runs (110 atoms): 289 to 497 s each on 16 vCPUs (AMD EPYC).", "melt and quench of the film with PET-MAD, 16 runs (144 atoms): 2,312 to 3,103 s each on 4 vCPUs (AMD EPYC).", "relaxation of the sheet on the film with PET-MAD and D3, 16 runs (180 atoms): 333 to 708 s each on 4 vCPUs (AMD EPYC, Intel Xeon).", "r²SCAN+rVV10 relaxation of the stack in our DFT code, 16 runs (180 atoms): 97 to 566 s each on 16 vCPUs (AMD EPYC, Intel Xeon)."]}